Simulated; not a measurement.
{"formula": "Rb2CeAcSe4", "space_group": "P2/m", "property": "orbital make-up of the electronic states", "method": {"name": "r²SCAN+rVV10, with Löwdin's projections of the states", "program": "our DFT code", "known_error": "In our tests on 61 crystals, our DFT code and VASP agreed within 0.05 eV on a centre and 1 point on a share nine times in ten, but another choice of orbitals often changes a share by 10 to 60% of itself, and typically moves a centre by 0.1 eV, or by 0.3 for an early metal's d and 0.7 for a metal's p."}, "notes": ["Our DFT code projects the states on free atoms' orbitals, made orthogonal by Löwdin's method, and our own script averages over energy, so counts and shares are approximate.", "A shell's centre is the mean energy of the middle 80% of its filled states, over all its element's atoms, and its marks are the means around their 10% and 90% points. Its count includes its share of the bonds, so a formally empty shell has one too.", "Energies are from the valence-band top, and states are counted down to −12 eV, or −17 for Rb 4p, Ce 5d, Ac 6d and Se 4p. A shell may have gaps between its marks, so its centre is a mean and needn't be a level. Weight in a distant band can pull a mark far out, and the centre too.", "The shares of the highest filled and the lowest empty state are means over any states that are degenerate with them. Those within 0.3 eV can differ, since a flatter band nearby can outweigh that state.", "The rest of the states lies in shells that aren't named, such as most elements' outer s, or in no orbital, as between the atoms. Most metals' empty p shells aren't projected on, so their neighbours' counts and shares take in part of that weight.", "The d shells of Ce and Ac are wide enough to take in part of the neighbours' states, so their weight in the filled states can be too high.", "The f shell of Ac is empty in the free atom, so its count is mixed in from other states, and its weight in the filled states depends much on the projection.", "These states are calculated without spin–orbit coupling, which would split Ce 4f, Rb 4p and Se 4p.", "The remaining notes are on the crystal's structure and ground state.", "r²SCAN leaves the 4f electron of trivalent Ce at the Fermi level, which can make an insulator a metal. A partly filled 4f shell has several states in r²SCAN, and a calculation can end in one that is up to 0.1 eV per atom above the lowest.", "r²SCAN+rVV10 can choose the wrong magnetic order, or give one to a crystal that really has none."], "caution": "The crystal's structure or ground state is in some doubt; see the notes after the results.", "values": {"filled_shells": {"Rb 4p": {"electrons_per_atom": 6.0, "centre_eV": -11.48, "lower_mark_eV": -11.9, "upper_mark_eV": -11.2}, "Ce 5d": {"electrons_per_atom": 1.7, "centre_eV": null, "lower_mark_eV": null, "upper_mark_eV": -2.2}, "Ce 4f": {"electrons_per_atom": 1.2, "centre_eV": -0.2, "lower_mark_eV": -1.9, "upper_mark_eV": 0.0}, "Ac 6d": {"electrons_per_atom": 1.8, "centre_eV": null, "lower_mark_eV": null, "upper_mark_eV": -2.2}, "Ac 5f": {"electrons_per_atom": 0.4, "centre_eV": -2.23, "lower_mark_eV": -4.3, "upper_mark_eV": -1.6}, "Se 4p": {"electrons_per_atom": 4.8, "centre_eV": -2.42, "lower_mark_eV": -3.3, "upper_mark_eV": -1.7}}, "shares_within_0.3_eV_of_the_valence_band_top_percent": {"Ce 4f": 99}, "shares_within_0.3_eV_of_the_conduction_band_bottom_percent": {"Ce 4f": 90, "Ac 6d": 3, "Se 4p": 2, "Ce 5d": 2, "the rest": 2}, "shares_of_the_highest_filled_state_percent": {"Ce 4f": 100}, "shares_of_the_lowest_empty_state_percent": {"Ce 4f": 91, "Ce 5d": 4, "Ac 6d": 2, "Se 4p": 1, "Ac 5f": 1, "the rest": 1}}, "structure": {"cell": {"a": 7.775, "b": 4.487, "c": 8.308, "beta": 108.19}, "sites": [["Rb", "1a", 0, 0, 0], ["Rb", "1e", 0.5, 0.5, 0], ["Ce", "1f", 0, 0.5, 0.5], ["Ac", "1g", 0.5, 0, 0.5], ["Se", "2m", 0.2262, 0, 0.7045], ["Se", "2n", 0.2544, 0.5, 0.2907]], "relaxed_in": "r²SCAN+rVV10", "starting_structure": "a calculated one from the Alexandria database"}, "ground_state": {"method": "r²SCAN+rVV10", "program": "our DFT code", "energy_above_hull_meV_per_atom": 6, "magnetic_order": "antiferromagnetic", "kind_of_order_is_decided_in_this_method": false}, "notes_on_the_results": {"notes": ["Part of Ce 5d lies far down, among the s bands, which pull its lower mark down to −11.3 eV, and can pull its centre too, which comes out at −3.47 eV, so neither is given as a value.", "Part of Ac 6d lies far down, among the s bands, which pull its lower mark down to −12.6 eV, and can pull its centre too, which comes out at −4.01 eV, so neither is given as a value.", "The highest energy at which Rb 4p holds most of the states is −11.03 eV, and the next band begins 7.20 eV above that.", "The remaining notes are on the crystal's structure and ground state.", "The magnetic order is undecided, since the lowest states are too close to rank with confidence.", "The gap depends on the order: in r²SCAN+rVV10 and on the same k-points, another state, with a net moment of 1.0 μB per formula unit, has a gap that is 0.08 eV narrower.", "Beside the open 4f shell of trivalent Ce, the gap in r²SCAN+rVV10 usually opens at the 4f levels, and one of this size was typically a third of HSE06's in our tests."]}, "run_times": {"this_property": ["Our DFT code, r²SCAN+rVV10 single point with density of states (16 atoms, 48 k-points, 392-point k-mesh for the density of states, spin-polarised): 4.3 min on 16 vCPUs (Intel Xeon)."]}}